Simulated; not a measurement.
{"formula": "In3AlAs4", "space_group": "P-43m", "property": "a dopant's or impurity's charge states, levels and formation energy", "of": {"defect": "W on In's site"}, "series": ["Guests on In's site in In3AlAs4 (P-43m)", "W on In's site in different crystals"], "results": {"r²SCAN+rVV10": {"method": {"name": "r²SCAN+rVV10 supercell at one k-point, searched from several starting structures in PBEsol, corrected for its size, and set against HSE06's band edges, with the energies of the states that are stable or nearly so from a larger supercell of 96 atoms at four k-points", "program": "VASP 6.6.1 for the supercells and the alignment of the band edges, and our DFT code for the host's permittivities, gap in HSE06 and competing phases, with our own scripts for the search, the relaxations and the size correction", "known_error": "As it's run here, against 33 measured levels of 4d and 5d metals on a site (21 in Si or Ge), this method was 0.18 eV off on average, or 14% of the gap (35% at worst), and mostly too high, where guessing mid-gap is 26% off. Any that it didn't find in the gap (5) count as at its edge. That passed our mark. The tests of the method as it's run here weren't blind: the calculation, and our rules for which values count, were refined after results on those cases had been seen, though nothing was fitted to them. Formation energies were checked only for 8 interstitial 3d metals in Si, and were 0.43 eV (16%) from measured ones on average, and mostly too low.", "formation_energies": "They are VASP's, all lowered by 0.02 eV, which is our DFT code's difference from it on single points at a charge of +1, each with its own elements. That is because VASP's PAW files here are lighter."}, "values": {"host_band_gap_in_HSE06_eV": 1.04, "stable_charges": [2, 1, 0], "further_charges_may_be_stable": true, "transition_levels": [{"charges": "+2/+1", "above_valence_band_eV": 0.03, "below_conduction_band_eV": 1.0}, {"charges": "+1/0", "above_valence_band_eV": null, "below_conduction_band_eV": null}], "formation_energy_with_fermi_level_at_valence_band_top_eV": {"+2": 1.88, "+1": 1.91, "0": null}, "formation_energy_with_fermi_level_in_mid_gap_eV": 2.43, "growth_for_these_energies": {"favours_the_defect": "most", "chemical_potentials_from_elements_at_0_K_eV": {"W": 0.0, "In": -0.54}, "in_equilibrium_with": ["the phases into which the crystal would decompose, in its place", "elemental W", "solid W₂As₃ from the Materials Project", "solid InAs from the Materials Project"]}, "unpaired_electrons": {"+2": 1, "+1": 2}}, "bader_charges": {"method": "Bader's partition of r²SCAN+rVV10's density in our DFT code, on VASP's structures and spins, in units of e. They are usually much smaller than formal charges.", "by_the_cell's_charge": {"+2": {"guest": 1.06, "atom_that_it_replaces": 0.84, "nearest_neighbours": [{"element": "As", "count": 4, "mean_charge": -1.04, "in_the_perfect_crystal": -1.15}]}, "+1": {"guest": 1.0, "atom_that_it_replaces": 0.84, "nearest_neighbours": [{"element": "As", "count": 4, "mean_charge": -1.09, "in_the_perfect_crystal": -1.15}]}}}, "second_code": {"method": "Our DFT code repeated the stable states in r²SCAN+rVV10 as single points on VASP's structures and spins, with its own PAW files and its own energies of the elements. It then searched each for a lower electronic state, with the spin free and the atoms held. The structures, the band edges, any change in a larger supercell and any hydrogen-like estimate are taken from the first calculation, so those aren't checked.", "levels_above_valence_band": {"(+2/+1)": {"VASP_eV": 0.03, "dft_eV": 0.04, "difference_as_percent_of_the_gap": 0.6}}, "formation_energy_from_the_elements_in_mid_gap": {"VASP_eV": 2.99, "dft_eV": 2.97, "difference_as_percent": -0.7}, "search_by_charge": {"+2": "It found no state more than 0.05 eV lower.", "+1": "It found no state more than 0.05 eV lower."}}}, "HSE06": {"method": {"name": "HSE06 supercell at one k-point, with the atoms relaxed from where r²SCAN+rVV10 left them after a search in PBEsol, and corrected for its size, with r²SCAN+rVV10's changes of energy in a larger supercell of 96 atoms at four k-points", "program": "Our DFT code, after the semilocal runs in VASP 6.6.1, with our own scripts for the search, the relaxations and the size correction", "known_error": "As it's run here, against 33 measured levels of 4d and 5d metals on a site (21 in Si or Ge), this method was 0.12 eV off on average, or 10% of the gap (32% at worst), and mostly too high, where guessing mid-gap is 26% off. Any that it didn't find in the gap (6) count as at its edge. That passed our mark. The tests of the method as it's run here weren't blind: the calculation, and our rules for which values count, were refined after results on those cases had been seen, though nothing was fitted to them."}, "values": {"host_band_gap_eV": 1.04, "stable_charges": [1, 0], "further_charges_may_be_stable": true, "transition_levels": [{"charges": "+1/0", "above_valence_band_eV": null, "below_conduction_band_eV": null}]}}, "DD-RSH-CAM": {"method": {"name": "DD-RSH-CAM supercell at one k-point, with the atoms relaxed from where r²SCAN+rVV10 left them after a search in PBEsol, and corrected for its size, with r²SCAN+rVV10's changes of energy in a larger supercell of 96 atoms at four k-points", "program": "Our DFT code, after the semilocal runs in VASP 6.6.1, with our own scripts for the search, the relaxations and the size correction", "known_error": "As it's run here, against 31 measured levels of 4d and 5d metals on a site (21 in Si or Ge), this method was 0.17 eV off on average, or 13% of the gap (32% at worst), and mostly too high, where guessing mid-gap is 25% off. Any that it didn't find in the gap (6) count as at its edge. That passed our mark. It gave no value for 2 more. The tests of the method as it's run here weren't blind: the calculation, and our rules for which values count, were refined after results on those cases had been seen, though nothing was fitted to them."}, "values": {"host_band_gap_eV": 1.15, "stable_charges": [1, 0], "transition_levels": [{"charges": "+1/0", "above_valence_band_eV": 1.06, "below_conduction_band_eV": 0.09}]}}}, "formation_energy_from_the_elements_in_mid_gap": {"about": "The guest comes from its element at 0 K, and any atom that it replaces returns to its own, so no compound limits their chemical potentials. The Fermi level is in the middle of HSE06's gap, and each method has its own lowest charge there. The elements have r²SCAN's structures and magnetic orders in each method, but for weak moments and moves worth under 0.05 eV, and any change that r²SCAN found in a larger supercell is added in each. Unless it's noted otherwise, the r²SCAN and rev-vdW-DF2 values are VASP's, shifted by our DFT code's difference from it on single points in r²SCAN. The HSE06 value comes from the same code and supercells as its levels, with no dispersion forces. The rev-vdW-DF2 value comes from single points in VASP on r²SCAN's structures and spins, at each charge within 0.5 eV of the lowest in r²SCAN. HSE06's and rev-vdW-DF2's formation energies haven't been checked against measurements.", "r²SCAN+rVV10": {"program": "VASP, shifted towards our DFT code", "charge": 1, "energy_eV": 2.97}, "HSE06": {"no_value": "It isn't settled in this method."}, "rev-vdW-DF2": {"program": "VASP, shifted towards our DFT code", "charge": 1, "energy_eV": 2.86}, "agreement": {"on_the_sign": "they agree", "spread_eV": 0.11, "spread_as_percent_of_the_mean_size": 4}}, "explaining_quantities": {"about": "These are for the first supercell, and the charges that came out stable, except those whose energy is only an estimate. Each functional relaxes from the last one's structure, and stops once it's predicted to gain under 8 meV more (16 in r²SCAN, after its first step), so distances may be a few hundredths of an Å off its own minimum, or still the last one's. One k-point can split bonds that should be equal, by as much as 6% for a soft centre in a narrow gap, and so a splitting of that size doesn't show a real distortion. A guest's move off its site may be false too. Orbitals are Kohn–Sham ones at the supercell's one k-point, which misses the band edges, and count from that functional's own valence-band top with no correction for the cell's charge, so they aren't transition levels. The nearest atoms needn't all be bonded.", "host_band_edges_on_r²SCAN+rVV10's_structure_with_the_mean_potentials_aligned": {"r²SCAN+rVV10": {"valence_band_top_eV": 0.0, "conduction_band_bottom_eV": 0.74}, "HSE06": {"valence_band_top_eV": -0.17, "conduction_band_bottom_eV": 0.87}}, "host_static_permittivity_in_r²SCAN_principal_values": [13.6, 13.6, 13.6], "r²SCAN+rVV10": {"moments_and_shares": "within VASP's atomic spheres", "nearest_atoms_of_the_replaced_atom_Å": {"As": [2.62, 2.62, 2.62, 2.63]}, "by_charge": {"+2": {"nearest_atoms_Å": {"As": [2.44, 2.44, 2.44, 2.44]}, "guest_off_its_site_Å": 0.01, "largest_move_of_a_host_atom_Å": 0.2, "the_cell's_moment_μB": 1, "moment_on_the_guest_μB": 0.9, "highest_filled_orbital": {"eV": -0.27, "percent_on_the_guest": 58}, "lowest_empty_orbital": {"eV": 0.28, "percent_on_the_guest": 54}}, "+1": {"nearest_atoms_Å": {"As": [2.47, 2.47, 2.48, 2.48]}, "guest_off_its_site_Å": 0.01, "largest_move_of_a_host_atom_Å": 0.16, "the_cell's_moment_μB": 2, "moment_on_the_guest_μB": 1.56, "highest_filled_orbital": {"eV": 0.07, "percent_on_the_guest": 49}, "lowest_empty_orbital": {"eV": 1.22, "percent_on_the_guest": 55}}}}, "HSE06": {"moments_and_shares": "Hirshfeld's and Voronoi's, in our DFT code", "nearest_atoms_of_the_replaced_atom_Å": {"As": [2.62, 2.62, 2.62, 2.63]}, "by_charge": {"+1": {"is_settled": false, "no_atom_moved_in_this_functional": true, "nearest_atoms_Å": {"As": [2.47, 2.47, 2.48, 2.48]}, "guest_off_its_site_Å": 0.01, "largest_move_of_a_host_atom_Å": 0.16, "the_cell's_moment_μB": 2, "moment_on_the_guest_μB": 1.55, "highest_filled_orbital": {"eV": -0.05, "percent_on_the_guest": 29}, "lowest_empty_orbital": {"eV": 1.54, "percent_on_the_guest": 37}}}}, "DD-RSH-CAM": {"moments_and_shares": "Hirshfeld's and Voronoi's, in our DFT code", "nearest_atoms_of_the_replaced_atom_Å": {"As": [2.62, 2.62, 2.62, 2.63]}, "by_charge": {"+1": {"no_atom_moved_in_this_functional": true, "nearest_atoms_Å": {"As": [2.47, 2.47, 2.48, 2.48]}, "guest_off_its_site_Å": 0.01, "largest_move_of_a_host_atom_Å": 0.16, "the_cell's_moment_μB": 2, "moment_on_the_guest_μB": 1.6, "highest_filled_orbital": {"eV": -0.13, "percent_on_the_guest": 25}, "lowest_empty_orbital": {"eV": 1.6, "percent_on_the_guest": 36}}, "0": {"nearest_atoms_Å": {"As": [2.51, 2.51, 2.51, 2.51]}, "guest_off_its_site_Å": 0.06, "largest_move_of_a_host_atom_Å": 0.18, "the_cell's_moment_μB": 3, "moment_on_the_guest_μB": 2.25, "highest_filled_orbital": {"eV": 0.79, "percent_on_the_guest": 38}, "lowest_empty_orbital": {"eV": 1.8, "percent_on_the_guest": 37}}}}}, "structure": {"host": {"relaxed_in": "r²SCAN+rVV10", "relaxed_by": "our DFT code", "cell": {"a": 5.973}, "sites": [["In", "3c", 0, 0.5, 0.5], ["Al", "1a", 0, 0, 0], ["As", "4e", 0.2392, 0.2392, 0.2392]], "starting_structure": "an ordered model of a disordered alloy, made by putting other elements into a structure from the Materials Project or the Crystallography Open Database and relaxing it with the learned potential PET-OMat"}, "defect_in_r²SCAN+rVV10": {"supercell_vectors_Å": [[-5.973, -5.973, 5.973], [-5.973, 5.973, 5.973], [-5.973, 0.0, -11.945]], "the_16_nearest_atoms_from_the_guest_by_charge_Å": {"+2": [["As", 1.3, -1.46, -1.46], ["As", -1.3, 1.46, -1.47], ["As", -1.3, -1.47, 1.45], ["As", 1.31, 1.46, 1.46], ["Al", 0.07, -2.98, 2.97], ["Al", -0.06, -2.98, -2.98], ["In", -3.01, 2.96, 0.04], ["In", 3.02, 2.95, -0.04], ["Al", -0.03, 2.98, 2.99], ["In", -2.99, -2.99, -0.05], ["Al", 0.04, 2.98, -3.0], ["In", 3.0, -2.99, 0.04], ["In", 3.02, -0.05, 2.97], ["In", -3.0, 0.03, 2.99], ["In", -3.01, -0.05, -2.99], ["In", 3.01, 0.02, -3.01]], "+1": [["As", 1.34, 1.47, 1.47], ["As", -1.34, 1.46, -1.48], ["As", 1.34, -1.47, -1.47], ["As", -1.34, -1.47, 1.47], ["In", -2.98, 2.96, 0.02], ["Al", 0.04, -2.97, 2.97], ["Al", -0.04, -2.97, -2.98], ["In", -2.97, -2.98, -0.03], ["In", 2.99, 2.96, -0.03], ["In", 2.98, -2.98, 0.02], ["Al", -0.03, 2.98, 2.98], ["In", 2.99, -0.03, 2.97], ["Al", 0.03, 2.97, -2.99], ["In", -2.99, -0.03, -2.98], ["In", -2.98, 0.02, 2.99], ["In", 2.98, 0.02, -3.0]]}}}, "notes": {"on all the methods": ["Charges from +3 to −3 were calculated, in a supercell of 48 atoms whose images lie 10.3 Å apart. There, at one mean-value k-point, away from Γ, VASP relaxed 48 defect structures with PBEsol, and then, with r²SCAN+rVV10, the best at each charge that the defect held. A relaxation stops, often at its first step in the second functional, once it is predicted to gain under 4 meV more in the first or 8 meV in the second (16 after its first step), and that gain is counted. One that runs out of steps may have up to 50 meV left. The size correction (after Kumagai and Oba) uses a static permittivity of 13.6. Of the structures in PBEsol, 16 began from random distortions, at charges of +3, +2, +1 and 0. Where PBEsol left other forms near the best there, the lowest few were relaxed in r²SCAN+rVV10 too. That stage found no clearly lower state that is counted. Afterwards the best structure was relaxed again in r²SCAN+rVV10 with another net moment: 4 μB at −1, 5 μB at −2 and 4 μB at −3. Such starting structures were picked by the spins that the search, a hybrid or a second code had found in a first pass, by close d orbitals, or by the next charge's new spin. That gave a lower state, in the first supercell by 0.27 eV at −2 (from 1 to 5 μB) and 0.15 eV at −3 (from 0 to 4 μB).", "Only the nearest neighbours are listed, so longer bonds may be left out.", "Every value leaves out spin–orbit coupling, which in r²SCAN+rVV10 narrows the host's gap by 0.10 eV (14%). It is strong in the 5d shell of W, so any level or spin that involves that shell is less sure.", "The host was relaxed with its symmetry kept. On a coarser k-mesh that both codes took, VASP's gap with the supercell's PAW files differs from our DFT code's in HSE06 by −0.013 eV (−1.3%), and in DD-RSH-CAM by −0.074 eV (−6.4%). The conduction-band bottom is set by our DFT code's gap, so depths below it from VASP's cells would change by as much against VASP's own.", "DD-RSH-CAM's share of exact exchange comes from the electronic permittivity in r²SCAN, and wasn't made self-consistent. Fitted to the screening in the random-phase approximation on r²SCAN's bands, its inverse range is 1.17 Å⁻¹.", "The search can still miss a lower structure. In 91 settled defects of a random sample, twelve further random starting structures at each charge that they held lowered the least energy at some Fermi level by over 0.1 eV in 11, in r²SCAN's first supercell. The median of those falls was 0.4 eV (17% of the gap), and the largest 1.9 eV. Counting unstable charges too, 27 of 424 states fell by over 0.1 eV. This record's values include no such further random structures.", "To scale any error here, 0.1 eV is 9.6% of this crystal's gap in HSE06. The tests and other runs of ours that the methods' notes cite mostly used earlier builds of the programs."], "on r²SCAN+rVV10": ["Aligned by the mean electrostatic potential, HSE06's valence-band top lies 0.17 eV below r²SCAN+rVV10's, and its conduction-band bottom 0.13 eV above r²SCAN+rVV10's, whose gap is 0.74 eV with the supercell's settings. Unless it is said below, a deep level stays put while those edges move, so its depth changes by that edge's shift.", "With r²SCAN+rVV10, VASP also relaxed the states that are stable or nearly so in a larger supercell, of 96 atoms whose images lie 14.6 Å apart, and corrected them likewise. That changed their energies by −0.12 eV at +2, −0.13 eV at +1 and −0.16 eV at 0. In that cell they and the perfect crystal were last relaxed with four k-points in place of one, which by itself changed their energies by up to 0.05 eV. The results include those changes, while the structures are the first cell's. Any other charge takes the change of the nearest one that was repeated. Counting from the valence-band top, the first cell alone gave (+2/+1) at 0.04 eV; (+1/0) not settled. A still larger cell might move the formation energy by up to as much again, either way.", "The level (+1/0) isn't given: a further electron may well be held like the one before it, but this method can't show how deeply. It isn't known whether the defect can turn negative.", "At a charge of +2, with one unpaired electron and 84% of the atoms' spin on one W, it has 4 As at 2.44 Å, where In had 4 As at 2.63 Å. At a charge of +1, with two unpaired electrons and 82% of the atoms' spin on one W, it has 4 As at 2.48 Å, where In had 4 As at 2.63 Å.", "These energies put the crystal 8 meV per atom above its competing phases of other formulas, which is within the functional's error, so it is taken as level with them, which narrows the chemical potentials' range or fixes them.", "Where W has a partly filled d or f shell, its levels are less sure, since r²SCAN misplaces such a shell. That near the valence-band top, and at so high a charge, (+2/+1) may not lie in the gap at all, given the error of the correction for the cell's size.", "These further numbers aren't settled. By r²SCAN+rVV10's own states, at +3, +2, +1, 0, −1, −2 and −3, (+1/0) lies 0.12 eV inside the conduction band.", "These numbers aren't settled, and are only for information. With the Fermi level at the valence-band top, the formation energy came out at 2.94 eV or less at a charge of 0. A bound isn't a run's energy, but that of the next charge with a weakly bound carrier added.", "With the Fermi level at the valence-band top, the formation energy is 4.63 eV at a charge of −1, 6.64 eV at −2 and 9.34 eV at −3. By these runs those charges are never stable, and in a larger cell the defect may not keep them.", "At a charge of +3, where it isn't stable, the last carriers may be the band's own, which only so small a cell holds near the defect. The level (+2/+1) lies inside r²SCAN's own valence band, and would leave the gap if it moved with that edge to HSE06's.", "The chemical potentials rest on energies at 0 K in r²SCAN+rVV10, by our DFT code, of the elements, the host and any competing phases, each relaxed within its symmetry and searched for lower magnetic states in small cells. Those phases were picked from lists of known and predicted crystals by earlier calculations and learned potentials' estimates, so one may have been missed. Unmeasured cells that seem to be only the host with a little of the guest weren't counted."], "on HSE06": ["Our DFT code then relaxed the perfect cell and eleven of the defect's structures in HSE06, on the same lattice but without dispersion forces. The perfect cell's atoms hardly moved. The valence-band top and the gap of 1.04 eV are HSE06's by our DFT code for the crystal's own cell, whose atoms were relaxed likewise, but on a k-mesh and with its symmetry kept. That hardly changed the gap.", "At each structure's end our DFT code searched for a lower electronic state, with the net spin free. The atoms were held in that search, so it can miss a state that is lower only once they have moved. For the states that count it found none more than 0.03 eV lower.", "With r²SCAN+rVV10, VASP also relaxed the states that are stable or nearly so in a larger supercell, of 96 atoms whose images lie 14.6 Å apart, and corrected them likewise. That changed their energies by −0.12 eV at +2, −0.13 eV at +1 and −0.16 eV at 0. In that cell they and the perfect crystal were last relaxed with four k-points in place of one, which by itself changed their energies by up to 0.05 eV. HSE06 wasn't run in that cell, and its energies at those charges are given the same changes. Any other charge takes the change of the nearest one that was repeated.", "As the Fermi level rises through the gap, the defect's charge goes from +1 to 0. (+1/0) isn't settled: at a charge of 0, a further electron may well be held like the one before it, but this method can't show by how much. It isn't known whether the defect can turn negative.", "Counting from the valence-band top, the study from r²SCAN+rVV10's energies, in the same gap, has (+2/+1) at 0.03 eV; (+1/0) not settled.", "At a charge of +1, with two unpaired electrons and 77% of the atoms' spin on one W, it has 4 As at 2.48 Å, where In had 4 As at 2.63 Å.", "The defect's own relaxation in HSE06 gained 0.00 eV at +3, 0.00 eV at +2, 0.00 eV at +1, 0.01 eV at 0, 0.01 eV at −1, 0.03 eV at −2 and 0.01 eV at −3.", "Where W has a partly filled d or f shell, its levels are less sure, since its starting structures and spins come from semilocal functionals, and a hybrid too can misplace such a shell.", "These further numbers aren't settled. By HSE06's own states, at +3, +2, +1, 0, −1, −2 and −3, (+1/0) lies 0.03 eV inside the conduction band."], "on DD-RSH-CAM": ["Our DFT code then relaxed the perfect cell and eleven of the defect's structures in DD-RSH-CAM, on the same lattice but without dispersion forces. The perfect cell's atoms hardly moved. The valence-band top and the gap of 1.15 eV are DD-RSH-CAM's by our DFT code for the crystal's own cell, whose atoms were relaxed likewise, but on a k-mesh and with its symmetry kept. That hardly changed the gap. DD-RSH-CAM's share of exact exchange falls from 100% at short range to 9% at long range, which is the inverse of the crystal's electronic permittivity, and is half way between at 0.4 Å.", "At each structure's end our DFT code searched for a lower electronic state, with the net spin free. The atoms were held in that search, so it can miss a state that is lower only once they have moved. For the states that count it found none more than 0.03 eV lower.", "With r²SCAN+rVV10, VASP also relaxed the states that are stable or nearly so in a larger supercell, of 96 atoms whose images lie 14.6 Å apart, and corrected them likewise. That changed their energies by −0.12 eV at +2, −0.13 eV at +1 and −0.16 eV at 0. In that cell they and the perfect crystal were last relaxed with four k-points in place of one, which by itself changed their energies by up to 0.05 eV. DD-RSH-CAM wasn't run in that cell, and its energies at those charges are given the same changes. Any other charge takes the change of the nearest one that was repeated.", "As the Fermi level rises through the gap, the defect's charge goes from +1 to 0. (+1/0) lies 1.06 eV above the valence-band top and 0.09 eV below the conduction-band bottom. No negative state was found to be stable in the gap.", "Counting from the valence-band top, the study from r²SCAN+rVV10's energies, in HSE06's gap of 1.0 eV, has (+2/+1) at 0.03 eV; (+1/0) not settled. That puts (+2/+1) 1.00 eV below HSE06's conduction-band bottom.", "At a charge of +1, with two unpaired electrons and 80% of the atoms' spin on one W, it has 4 As at 2.48 Å, where In had 4 As at 2.63 Å. At a charge of 0, with three unpaired electrons and 75% of the atoms' spin on one W, it has 4 As at 2.51 Å, where In had 4 As at 2.63 Å.", "The defect's own relaxation in DD-RSH-CAM gained 0.00 eV at +3, 0.00 eV at +2, 0.00 eV at +1, 0.01 eV at 0, 0.00 eV at −1, 0.04 eV at −2 and 0.01 eV at −3.", "Where W has a partly filled d or f shell, its levels are less sure, since its starting structures and spins come from semilocal functionals, and a hybrid too can misplace such a shell."]}, "run_times": ["HSE06 single point, with a search for lower states, in our DFT code (48 atoms): 197 s on 8 vCPUs (AMD EPYC).", "HSE06 relaxation, with a search for lower states, in our DFT code, 12 runs (48 atoms): 168 to 3,971 s each on 8 vCPUs (AMD EPYC, Intel Xeon).", "HSE06 band edges of the host in our DFT code, 2 runs (8 atoms): 11 to 29 s each on 16 vCPUs (AMD EPYC, Intel Xeon).", "HSE06 relaxation of the host's own cell in our DFT code (8 atoms): 22 s on 8 vCPUs (Intel Xeon).", "DD-RSH-CAM single point, with a search for lower states, in our DFT code (48 atoms): 288 s on 8 vCPUs (Intel Xeon).", "DD-RSH-CAM relaxation, with a search for lower states, in our DFT code, 12 runs (48 atoms): 293 to 2,934 s each on 8 vCPUs (AMD EPYC, Intel Xeon).", "DD-RSH-CAM band edges of the host in our DFT code, 2 runs (8 atoms): 16 to 19 s each on 16 vCPUs (AMD EPYC, Intel Xeon).", "DD-RSH-CAM relaxation of the host's own cell in our DFT code (8 atoms): 57 s on 8 vCPUs (Intel Xeon).", "HSE06 single point of a reference in our DFT code, 2 runs (1 atoms): 14 to 15 s each on 8 vCPUs (AMD EPYC).", "r²SCAN+rVV10 single point, with a search for lower states, in our DFT code, 3 runs (48 atoms): 31 to 68 s each on 8 vCPUs (AMD EPYC).", "r²SCAN+rVV10 single point of a reference in our DFT code, 2 runs (1 atoms): 3 to 9 s each on 8 vCPUs (AMD EPYC, Intel Xeon)."]}